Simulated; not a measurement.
{"formula": "Eu2SiN3", "space_group": "Cmce", "property": "electric field gradients and quadrupole couplings", "method": {"name": "r²SCAN", "program": "dft", "known_error": "In our tests on 74 crystals, none a known magnet or with a U, 83 quadrupole couplings lay typically 10% from the measured ones, but small ones can be far off, and in four salts with nearly degenerate d orbitals Fe's Mössbauer splittings were mostly 1.6 to 3 times too large."}, "notes": ["The gradients are for atoms at rest. Vzz is the tensor's principal value of largest size. A coupling is the size of eQVzz/h, for the isotope's tabulated quadrupole moment Q (Stone, IAEA, INDC(NDS)-0833, 2021). A site's number counts its element's sites in the structure's order.", "Spin–orbit coupling is left out, which can move the gradients at and beside Eu. In our tests it moved some heavy elements' by next to nothing, and Bi's in Bi₂Se₃ by over half.", "The gradients are those of the magnetic state, whose order, uneven filling of the orbitals or slight distortion can give a site a gradient or an asymmetry that the structure's symmetry forbids. Where it makes a site's atoms differ, the largest is given. An NQR line leaves out the hyperfine field of that order, which would split it.", "The remaining notes are on the crystal's structure and ground state.", "r²SCAN can make the volume of a compound of divalent Eu 5% too small.", "r²SCAN can choose the wrong magnetic order in a metal."], "caution": "Some of these results are doubtful; see the notes after them.", "structure": {"cell": {"a": 5.419, "b": 10.607, "c": 11.642}, "sites": [["Eu", "8f", 0, 0.0516, 0.1439], ["Eu", "8f", 0, 0.1408, 0.5757], ["Si", "8f", 0, 0.2429, 0.3353], ["N", "8e", 0.25, 0.2801, 0.25], ["N", "8f", 0, 0.0808, 0.3665], ["N", "8f", 0, 0.1587, 0.9551]], "relaxed_in": "r²SCAN", "starting_structure": "a measured one from the Crystallography Open Database"}, "values": {"sites": {"Eu1": {"Vzz_1e21_V_per_m2": null}, "Eu2": {"Vzz_1e21_V_per_m2": null}, "Si": {"Vzz_1e21_V_per_m2": -1.51, "asymmetry": 0.86}, "N1": {"Vzz_1e21_V_per_m2": -1.57, "asymmetry": 0.05, "Vzz_axis": "at 69° to its shortest bond (to Si)", "isotope": "14N", "quadrupole_coupling_size_MHz": 0.777, "highest_NQR_line_MHz": 0.592}, "N2": {"Vzz_1e21_V_per_m2": -1.26, "asymmetry": 0.32, "Vzz_axis": "at 71° to its shortest bond (to Si)", "isotope": "14N", "quadrupole_coupling_size_MHz": 0.62, "highest_NQR_line_MHz": 0.515}, "N3": {"Vzz_1e21_V_per_m2": -1.37, "asymmetry": 0.39, "Vzz_axis": "at 62° to its shortest bond (to Si)", "isotope": "14N", "quadrupole_coupling_size_MHz": 0.676, "highest_NQR_line_MHz": 0.573}}}, "ground_state": {"method": "r²SCAN", "program": "dft", "energy_above_hull_meV_per_atom": 0, "magnetic_order": "ferromagnetic"}, "notes_on_the_results": {"notes": ["In 10²¹ V/m², Vzz comes out as −16.7 (asymmetry 0.14) at Eu1 and −9.3 (asymmetry 0.61) at Eu2. That isn't given as a value, since the f shell isn't half full, and this calculation can't be relied on for which of its orbitals are filled.", "By Löwdin's projections, N1's p orbital along the axis of Vzz holds 1.53 electrons, and the two across it 1.47 each on average; N2's p orbital along the axis of Vzz holds 1.46 electrons, and the two across it 1.42 each on average; N3's p orbital along the axis of Vzz holds 1.47 electrons, and the two across it 1.42 each on average. These counts move charge from anions to cations, so they compare only between sites with like neighbours, and to about 0.03 electron. In our tests an imbalance of under 0.2 electron followed the gradient poorly.", "At Si, a coarser mesh of k-points may change the gradient by up to a quarter, or by 0.04 × 10²¹ V/m² where it is small.", "Where the asymmetry is near 1, Vzz's sign and axis say little.", "The remaining notes are on the crystal's structure and ground state.", "Its Eu has a moment of about 6 μB, which marks it as trivalent, or nearly so. The real trivalent ion has no moment in its ground state, since its orbital moment, which is left out here, cancels its spin. r²SCAN also puts its one empty majority-spin 4f level at or just above the Fermi level, which closes any real gap or makes it far too narrow.", "r²SCAN puts europium's filled 4f states too high, which often closes a gap, and then makes its magnetic order unreliable. In that functional the crystal's electrons nearly fill whole bands, so the real one may well be a semiconductor."]}, "run_times": {"this_property": ["r²SCAN single point with electric field gradients, 2 runs (24 atoms, spin-polarised): 2.2 min (320 k-points) and 3.5 min (576 k-points) on 16 vCPUs (AMD EPYC).", "r²SCAN single point (24 atoms, 384 k-points, spin-polarised): 5.1 min on 16 vCPUs (AMD EPYC).", "Together these used 2.9 vCPU-hours."]}}